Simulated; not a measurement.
{"formula": "Rb3Tl2I5", "space_group": "C2/m", "property": "point defect", "of": {"defect": "I vacancy", "site": ["I", "2c", 0, 0, 0.5]}, "method": {"name": "DD-RSH-CAM supercell at one k-point, with the atoms held where r²SCAN+rVV10 left them after a search in PBEsol, and corrected for its size", "program": "VASP 6.6.1, with our DFT code for the band gap and the permittivities, and pydefect 0.10.1 for the correction", "known_error": "Seven anion vacancies' levels were 0.2 eV from measured ones on average."}, "notes": ["Charges from +1 to −1 were calculated, in a supercell of 50 atoms whose images lie 12.4 Å apart. There, at one mean-value k-point, away from Γ, VASP relaxed nine defect structures with PBEsol, and then, with r²SCAN+rVV10, the best at each charge that the defect held. A relaxation stops, often at its first step in the second functional, once it is predicted to gain under 4 meV more in the first or 8 meV in the second, and that gain is counted. One that runs out of steps may have up to 50 meV left. The size correction (after Kumagai and Oba) uses a static permittivity of 6.9 to 8.9 by axis. Of three sites it is on the one that is lowest at a charge of +1, by 0.07 and 0.21 eV in PBEsol. Its other charges were started only there, and on another site its levels may differ.", "The remaining notes are on the crystal's structure and ground state.", "Without spin–orbit coupling, the gap in r²SCAN+rVV10 of a halide of Tl or Pb is typically about 10% too narrow.", "With spin–orbit coupling a gap in r²SCAN+rVV10 is usually too narrow, so it needn't be nearer the real one than the gap without."], "values": {"host_band_gap_eV": 4.81, "stable_charges": [1, 0, -1], "transition_levels": [{"charges": "+1/0", "above_valence_band_eV": 3.54, "below_conduction_band_eV": 1.27}, {"charges": "0/-1", "above_valence_band_eV": 3.91, "below_conduction_band_eV": 0.89}]}, "structure": {"cell": {"a": 16.777, "b": 5.072, "c": 12.377, "beta": 119.38}, "sites": [["Rb", "2a", 0, 0, 0], ["Rb", "4i", 0.2038, 0, 0.7958], ["Tl", "4i", 0.4021, 0, 0.5961], ["I", "2c", 0, 0, 0.5], ["I", "4i", 0.1962, 0, 0.3111], ["I", "4i", 0.402, 0, 0.1075]], "relaxed_in": "r²SCAN+rVV10", "starting_structure": "a calculated one from the Alexandria database"}, "ground_state": {"method": "r²SCAN+rVV10", "program": "our DFT code", "energy_above_hull_meV_per_atom": 13, "magnetic_order": "none"}, "notes_on_the_results": {"notes": ["VASP then ran DD-RSH-CAM on three of the defect's structures and on the perfect cell, with the atoms held. Those are the states that were stable in r²SCAN or might become so, and the hybrid hasn't tested any other charge. The valence-band top is the perfect cell's highest level, moved by r²SCAN's step from its k-point to the true top, and the gap of 4.8 eV is DD-RSH-CAM's by our DFT code. These values leave out spin–orbit coupling, which narrows the ground state's gap by 0.44 eV. DD-RSH-CAM's share of exact exchange falls from 100% at short range to 28% at long range, which is the inverse of the crystal's electronic permittivity, and is half way between at 0.4 Å.", "As the Fermi level rises through the gap, the defect's charge goes from +1 to 0, then −1. (+1/0) lies 3.54 eV above the valence-band top and 1.27 eV below the conduction-band bottom. (0/−1) lies 3.91 eV above the valence-band top and 0.89 eV below the conduction-band bottom.", "Counting from the valence-band top, the study from r²SCAN+rVV10's energies, in HSE06's gap of 3.8 eV, has (+1/0) at 2.72 eV; (0/−1) at 3.19 eV. That puts (+1/0) 1.08 eV and (0/−1) 0.61 eV below HSE06's conduction-band bottom.", "At a charge of +1, its 4 nearest Tl (at first 3.53 Å away) move about 0.2 Å outwards, and its 2 nearest Rb (at first 3.58 Å away) move about 0.05 Å outwards. At a charge of 0, with one unpaired electron and 81% of the atoms' spin on four Tl and two Rb, its 4 nearest Tl (at first 3.53 Å away) move about 0.25 Å inwards, and its 2 nearest Rb (at first 3.58 Å away) move about 0.25 Å inwards. At a charge of −1, its 4 nearest Tl (at first 3.53 Å away) move about 0.45 Å inwards, and its 2 nearest Rb (at first 3.58 Å away) move about 0.35 Å inwards."]}, "run_times": {"this_property": ["Our DFT code, r²SCAN DFPT permittivity and Born charges with their ground state (10 atoms, 20 k-points, further k-points of its own for the field's response): 24 s on 16 vCPUs (Intel Xeon).", "Our DFT code, RPA@r²SCAN dielectric matrix at one q-point with its ground state (10 atoms, 3 k-points, 1,914 empty bands, 150 eV screening cutoff): 36 s on 16 vCPUs (AMD EPYC).", "Our DFT code, DD-RSH-CAM single point (10 atoms, 16 k-points): 50 s on 16 vCPUs (AMD EPYC).", "Our DFT code, DD-RSH-CAM's screened stand-in single point with band energies (10 atoms, 16 k-points, bands at 4 k-points): 2.9 min on 16 vCPUs (Intel Xeon).", "Our DFT code, r²SCAN single point, 2 runs (10 atoms): 10 s (20 k-points) and 22 s (108 k-points) on 4 vCPUs (Intel Xeon).", "Our DFT code, r²SCAN single point with band energies (10 atoms, 20 k-points, bands at 62 k-points): 12 s on 16 vCPUs (Intel Xeon).", "Our DFT code, r²SCAN single point with band energies, 2 runs (10 atoms): 16 s (54 k-points, bands at 4 k-points) and 44 s (20 k-points, bands at 44 k-points) on 4 vCPUs (Intel Xeon).", "Our DFT code, HSE06 single point with band energies (10 atoms, 16 k-points, bands at 4 k-points): 77 s on 16 vCPUs (AMD EPYC).", "Our DFT code, r²SCAN DFPT Γ-point phonons, permittivity and Born charges with their ground state (10 atoms, 20 k-points, further k-points of its own for the field's response): 71 s on 16 vCPUs (Intel Xeon).", "pydefect, finite-size charge corrections, 10 runs: 2 s each on 4 vCPUs, summing to 20 s.", "Its runs, timed or not, include those on the perfect crystal, and the semilocal search for the defect's structures."]}}